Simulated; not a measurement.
{"formula": "Sr2CuRhO5", "space_group": "Cmc2_1", "property": "magnetic ground state among collinear orders", "method": {"name": "r²SCAN", "program": "dft", "known_error": "On insulators without a U in our tests, it told rightly whether a magnet has a net moment or is an antiferromagnet in 124 of 135, missed measured ordered moments by 0.4 μB on average, and gave an order to 9 of 22 that really have none. Its competing phases and elements may have used one too. Put on one zero, their energies agreed within 0.13 meV per atom in nine of ten, but about one magnetic run in fifty ended in another state."}, "notes": ["The moments are spins alone, and a site's is that within a sphere whose radius is about 0.4 of its atom's shortest bond. That holds only a third to three quarters of a 4d or 5d ion's spin.", "A label such as O1 counts that element's sites, in the structure's order.", "r²SCAN binds monovalent Cu in oxides too weakly against divalent Cu and the metal, by about 0.1 eV for each Cu atom in our test against measurement. So it makes Cu₂O unstable against CuO and Cu, though the real one is stable."], "caution": "Some of these results are doubtful; see the notes after them.", "structure": {"cell": {"a": 3.322, "b": 14.542, "c": 9.626}, "sites": [["Sr", "4a", 0, 0.1221, 0], ["Sr", "4a", 0, 0.1254, 0.3988], ["Cu", "4a", 0, 0.4616, 0.2291], ["Rh", "4a", 0, 0.2124, 0.6943], ["O", "4a", 0, 0.0725, 0.6745], ["O", "4a", 0, 0.2894, 0.0644], ["O", "4a", 0, 0.293, 0.3238], ["O", "4a", 0, 0.3476, 0.6968], ["O", "4a", 0, 0.4958, 0.4152]], "relaxed_in": "r²SCAN", "starting_structure": "a calculated one from the Alexandria database"}, "values": {"magnetic_order": "antiferromagnetic", "kind_of_order_is_decided_in_this_method": true, "net_moment_μB_per_formula_unit": 0.0, "site_moments_μB": {"Cu": [0.4, -0.4], "Rh": [0.39, -0.39], "O1": [0.06, -0.06], "O2": [0.06, -0.06], "O3": [0.09, -0.09], "O4": [0.11, -0.11], "O5": [0.12, -0.12]}, "list_of_orders": [{"order": "spins opposed in all of the Cu–Rh pairs at 3.03 Å, none of the Cu–Cu pairs at 3.33 Å, none of the Cu–Rh pairs at 4.74 Å and none of the Cu–Cu pairs at 4.91 Å", "energy_meV_per_magnetic_atom": -1.3}, {"order": "Cu opposed to Rh (spins opposed in all of the Cu–Rh pairs at 3.03 Å, none of the Cu–Cu pairs at 3.33 Å, all of the Cu–Rh pairs at 4.74 Å and none of the Cu–Cu pairs at 4.91 Å) (0.3 μB on Cu)", "energy_meV_per_magnetic_atom": 0.0}, {"order": "Cu opposed to Rh (spins opposed in all of the Cu–Rh pairs at 3.03 Å, none of the Cu–Cu pairs at 3.33 Å, all of the Cu–Rh pairs at 4.74 Å and none of the Cu–Cu pairs at 4.91 Å)", "energy_meV_per_magnetic_atom": 0}, {"order": "the ground state's order (spins opposed in half of the Cu–Rh pairs at 3.03 Å, all of the Cu–Cu pairs at 3.33 Å, none of the Cu–Rh pairs at 4.74 Å and all of the Cu–Cu pairs at 4.91 Å)", "energy_meV_per_magnetic_atom": 5.2}]}, "ground_state": {"method": "r²SCAN", "program": "dft", "energy_above_hull_meV_per_atom": 87}, "notes_on_the_results": {"notes": ["By their coarse meshes of k-points, the list's energies can be several meV off.", "Spins are opposed in half of the Cu–Rh pairs at 3.05 Å and in all of the Cu–Cu pairs at 3.32 Å.", "This is the lowest state found from 14 collinear starts. The list's distances and energies, per Cu or Rh atom, are from rougher runs with fewer k-points, on the structure relaxed from parallel spins. With the two compared states relaxed and with the full k-points, this state lies 3.1 meV per Cu or Rh atom below the state that parallel spins led to. The order that is lowest in the list ends 0.8 meV per Cu or Rh atom above this one. Some spins of a parallel start turned over by themselves, so there is no relaxed parallel state to compare with. The list leaves out further states, from +2.3 up.", "In its magnetic order, a distortion strains the crystal by up to 0.2% and shifts atoms by up to 0.04 Å, which is averaged out in the structure that is given. Before that averaging, Rh has 6 O at 1.97 to 2.11 Å.", "Without a U, the gap in r²SCAN of a compound with moments on an open d shell can be several times too narrow.", "The ground state leaves out spin–orbit coupling, which is strong on Rh, and can change or remove the moments, and with them the order and any gap."]}}